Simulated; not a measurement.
{"formula": "Cd3As2", "space_group": "I4_1/acd", "property": "relaxed structure and ground state", "method": {"name": "SCAN", "program": "VASP 6.6.1", "in_general": "The crystal is relaxed with density functional theory in VASP, a plane-wave PAW code, using SCAN, a meta-GGA functional, with spin. DFT starts from a learned potential's guess (PET-MAD or PET-OMat) where that lies near the starting structure, and from the starting structure too where the guess goes far. A few collinear magnetic orders are tried wherever a moment survives, and the relaxation keeps the starting symmetry unless such an order lowers it. All this is at 0 K, for perfectly ordered crystals, without zero-point energy, spin–orbit coupling, a Hubbard U or long-range dispersion forces. VASP gives the energies, forces and stresses, and our own optimiser moves the atoms and the cell, with the stress corrected for the finite cutoff."}, "structure": {"origin_choice": 2, "cell": {"a": 12.671, "c": 25.563}, "sites": [["Cd", "32g", 0.1086, 0.1374, 0.3231], ["Cd", "32g", 0.1184, 0.1053, 0.0624], ["Cd", "32g", 0.1176, 0.1107, 0.6983], ["As", "16d", 0, 0.25, 0.2518], ["As", "16e", 0.24, 0, 0.25], ["As", "32g", 0.008, 0.0049, 0.627]], "relaxed_in": "SCAN", "starting_structure": "a measured one from the Crystallography Open Database", "before_relaxation": {"space_group": "I4_1/acd", "origin_choice": 2, "cell": {"a": 12.633, "c": 25.427}, "sites": [["Cd", "32g", 0.1078, 0.1383, 0.3225], ["Cd", "32g", 0.1188, 0.1061, 0.0625], ["Cd", "32g", 0.1196, 0.1105, 0.6975], ["As", "16d", 0, 0.25, 0.2507], ["As", "16e", 0.2392, 0, 0.25], ["As", "32g", 0.0079, 0.004, 0.6268]]}}, "values": {"volume_Å3_per_atom": 25.65, "density_g_per_cm3": 6.31, "formation_energy_eV_per_atom": -0.132, "band_gap_eV": 0.0, "magnetic_order": "none"}, "measured": ["Measured at 100 K: a = 12.633 Å and c = 25.427 Å (Ali et al., Inorganic Chemistry, 2014; COD 4337945). The relaxed volume is 1.1% larger. In the measured cell, the relaxed fractional coordinates put every atom within 0.04 Å of its measured place."], "notes_on_the_results": {"notes": ["Relaxed Cd₃As₂: space group I4_1/acd, 80 atoms in the primitive cell, 25.65 Å³ per atom, 6.31 g/cm³", "Neighbours: Cd1 has 4 As (2 at 2.66, 1 at 2.69 and 1 at 3.05 Å) [CdAs₄ tetrahedron, uneven bonds, angles 100 to 119°]. Cd2 has 4 As at 2.60 to 2.95 Å and 3 Cd (1 at 3.24, 1 at 3.29 and 1 at 3.35 Å) [CdAs₄ tetrahedron, uneven bonds, angles 99 to 123°]. Cd3 has 4 As (3 at 2.64 to 2.68 and 1 at 3.01 Å) and 2 Cd at 3.29 and 3.35 Å [CdAs₄ tetrahedron, uneven bonds, angles 97 to 118°]. As1 has 6 Cd (2 at 2.68, 2 at 2.69 and 2 at 2.88 Å). As2 has 6 Cd (2 at 2.60, 2 at 2.64 and 2 at 3.05 Å). As3 has 6 Cd at 2.63 to 3.01 Å.", "Formation energy: −0.132 eV per atom, from hcp Cd (space group P6_3/mmc) and grey As (space group R-3m).", "Magnetism: no moments. No lower state came from starting with parallel spins.", "Band gap (SCAN): none, or under 0.05 eV, as the valence and conduction bands touch or nearly do. They are at most 0.01 eV apart, and the search goes no further. The density of states at the Fermi level, averaged over about 0.1 eV, is under 0.02 per eV per atom."]}, "run_times": {"this_calculation": ["The learned potential PET-MAD, first guess at the structure, which DFT may not use (80 atoms): 16 s on 4 vCPUs (AMD EPYC).", "VASP, SCAN single point, 3 runs (80 atoms, light settings): from 34 min (16 k-points) to 78 min (16 k-points, spin-polarised) on 16 vCPUs, summing to 2.8 h.", "VASP, SCAN single point (80 atoms, 32 k-points): 88 min on 32 vCPUs (AMD EPYC).", "The learned potential PET-OMat, finite-difference Hessian to precondition DFT's relaxation (80 atoms): 14 s on 4 vCPUs (AMD EPYC).", "VASP, SCAN relaxation (80 atoms, 16 k-points, 4 steps): 2.6 h on 32 vCPUs (AMD EPYC).", "VASP, SCAN single point with band energies (80 atoms, 3×3×3 k-mesh, bands at 34 k-points): 3.0 h on 32 vCPUs (Intel Xeon).", "Together these used 271 vCPU-hours."]}}